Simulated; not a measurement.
{"formula": "Rb2KCdBr5", "space_group": "I4/mcm", "property": "spin–orbit splittings at the band edges", "method": {"name": "r²SCAN with spin–orbit coupling", "program": "dft", "known_error": "In our tests on 11 semiconductors with no atom heavier than tellurium, r²SCAN's split-off energies were typically 5% under the measured ones (in Carrier and Wei, arXiv:cond-mat/0403409), while its gaps are usually too narrow, and its spin splittings have had only one test against measurement (Sakano et al., arXiv:1205.3005)."}, "notes": ["The bands, and so the gap, were made self-consistent with spin–orbit coupling, with no atom moved.", "The crystal has an inversion, which with time reversal keeps every level twofold, so no band's spins are split.", "Coordinates of k are in the reciprocal axes of the conventional cell.", "The remaining notes are on the crystal's structure and ground state.", "The gap of a halide in r²SCAN+rVV10 is typically 25 to 35% too narrow, by our tests."], "values": {"r²SCAN_gap_without_the_coupling_eV": 3.45, "r²SCAN_gap_with_the_coupling_eV": 3.39, "valence_top_at": "zone-boundary point k = (0, 0, 1)", "conduction_bottom_at": "Γ", "valence_spin_splitting_meV": 0, "valence_spin_splitting_coefficient_α_eV_Å": 0, "conduction_spin_splitting_meV": 0, "conduction_spin_splitting_coefficient_α_eV_Å": 0}, "structure": {"cell": {"a": 8.861, "c": 15.767}, "sites": [["Rb", "8h", 0.1498, 0.6498, 0], ["K", "4a", 0, 0, 0.25], ["Cd", "4b", 0, 0.5, 0.25], ["Br", "4c", 0, 0, 0], ["Br", "16l", 0.1621, 0.6621, 0.3513]], "relaxed_in": "r²SCAN+rVV10", "starting_structure": "a calculated one from the Alexandria database"}, "ground_state": {"method": "r²SCAN+rVV10", "program": "dft", "energy_above_hull_meV_per_atom": 48, "magnetic_order": "none"}, "notes_on_the_results": {"notes": ["Without the coupling, neither edge is a threefold level that lies clear of the other bands, so no split-off energy is given."]}, "run_times": {"this_property": ["r²SCAN single point, 2 runs (18 atoms): 14 s (16 k-points) and 30 s (75 k-points) on 4 vCPUs (Intel Xeon).", "r²SCAN single point with band energies (18 atoms, 16 k-points, bands at 38 k-points): 19 s on 16 vCPUs (Intel Xeon).", "r²SCAN single point with band energies, 2 runs (18 atoms, 16 k-points): 14 s (bands at 6 k-points) and 25 s (bands at 12 k-points) on 4 vCPUs (Intel Xeon).", "r²SCAN+SOC single point with band energies (18 atoms, 16 k-points, with a search for the band edges over many further k-points): 34 s on 16 vCPUs (Intel Xeon).", "Together these used 20 vCPU-minutes."]}}